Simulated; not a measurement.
{"formula": "Ge2Se3", "space_group": "R-3m", "property": "electric field gradients and quadrupole couplings", "method": {"name": "r²SCAN+rVV10", "program": "dft", "known_error": "In our tests on 74 crystals, 83 quadrupole couplings of various elements lay typically 10% from the measured ones, and within 25% four times in five, though small ones can be far off."}, "notes": ["The gradients are for atoms at rest. Vzz is the tensor's principal value of largest size. A coupling is the size of eQVzz/h, for the isotope's tabulated quadrupole moment Q (Stone, IAEA, INDC(NDS)-0833, 2021). A site's number counts its element's sites in the structure's order."], "caution": "Some of these results are doubtful; see the notes after them.", "values": {"sites": {"Ge": {"Vzz_1e21_V_per_m2": -0.11, "asymmetry": 0.0, "Vzz_axis": "along c", "isotope": "73Ge", "quadrupole_coupling_size_MHz": 0.513, "highest_NQR_line_MHz": 0.086}, "Se1": {"Vzz_1e21_V_per_m2": 2.37, "asymmetry": 0.0}, "Se2": {"Vzz_1e21_V_per_m2": -6.18, "asymmetry": 0.0}}}, "structure": {"cell": {"a": 3.715, "c": 27.766}, "sites": [["Ge", "6c", 0, 0, 0.3951], ["Se", "3a", 0, 0, 0], ["Se", "6c", 0, 0, 0.2208]], "relaxed_in": "r²SCAN+rVV10", "starting_structure": "a calculated one from the Alexandria database"}, "ground_state": {"method": "r²SCAN+rVV10", "program": "dft", "energy_above_hull_meV_per_atom": 75, "magnetic_order": "none"}, "notes_on_the_results": {"notes": ["By Löwdin's projections, Ge's p orbital along the axis of Vzz holds 0.74 electrons, and the two across it 0.72 each on average. These counts move charge from anions to cations, so they compare only between sites with like neighbours, and to about 0.03 electron. In our tests an imbalance of under 0.2 electron followed the gradient poorly.", "At Se1 and Se2, a coarser mesh of k-points may change the gradient by up to a quarter, or by 0.04 × 10²¹ V/m² where it is small."]}, "run_times": {"this_property": ["r²SCAN+rVV10 single point with electric field gradients, 2 runs (5 atoms): 6 s (2,000 k-points) and 14 s (4,624 k-points) on 16 vCPUs (AMD EPYC).", "r²SCAN+rVV10 single point (5 atoms, 1,024 k-points): 20 s on 4 vCPUs (AMD EPYC).", "Together these used 6.7 vCPU-minutes."]}}